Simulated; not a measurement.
{"formula": "LiCoP2O7", "space_group": "P1", "property": "magnetic ground state among collinear orders", "method": {"name": "r²SCAN+U (U = 2.3 eV on Co)", "program": "dft", "known_error": "On oxides and halides with a U in our tests, it told rightly whether a magnet has a net moment or is an antiferromagnet in 158 of 184, missed measured ordered moments by 0.3 μB on average, and gave an order to 10 of 11 that really have none. Its competing phases and elements may have used any of our builds. Put on one zero, their energies agreed within 0.13 meV per atom in nine of ten, but about one magnetic run in fifty ended in another state."}, "notes": ["The moments are spins alone, and a site's is that within a sphere whose radius is about 0.4 of its atom's shortest bond.", "A label such as O3 counts that element's sites, in the structure's order.", "In our tests on oxides, the gap in r²SCAN with a U missed measured ones by 0.5 eV on average, and was about as often too wide as too narrow."], "caution": "Some of these results are doubtful; see the notes after them.", "structure": {"cell": {"a": 4.475, "b": 5.165, "c": 5.19, "alpha": 103.18, "beta": 97.68, "gamma": 97.67}, "sites": [["Li", "1a", 0, 0, 0], ["Co", "1a", 0.973, 0.6567, 0.3956], ["P", "1a", 0.382, 0.5336, 0.9466], ["P", "1a", 0.5581, 0.1122, 0.5219], ["O", "1a", 0.1749, 0.4396, 0.1339], ["O", "1a", 0.2178, 0.6651, 0.7517], ["O", "1a", 0.2598, 0.9646, 0.3396], ["O", "1a", 0.458, 0.2491, 0.7993], ["O", "1a", 0.6876, 0.7087, 0.0853], ["O", "1a", 0.7154, 0.3224, 0.4058], ["O", "1a", 0.7705, 0.9276, 0.6128]], "relaxed_in": "r²SCAN+U (U = 2.3 eV on Co)", "starting_structure": "a calculated one from the Materials Project"}, "values": {"magnetic_order": "antiferromagnetic", "kind_of_order_is_decided_in_this_method": false, "net_moment_μB_per_formula_unit": 0.0, "site_moments_μB": {"Co": [3.09, -3.09], "O3": [0.07, -0.07], "O5": [0.07, -0.07], "O2": [0.05, -0.05], "O6": [0.06, -0.06], "O7": [0.11, -0.11], "O1": [0.12, -0.12]}, "list_of_orders": [{"order": "the ground state's order (spins opposed in all of the Co–Co pairs at 4.47 Å, none at 5.17 Å and none at 5.19 Å)", "energy_meV_per_magnetic_atom": -15.3}, {"order": "spins opposed in none of the Co–Co pairs at 4.47 Å, all at 5.17 Å and all at 5.19 Å", "energy_meV_per_magnetic_atom": -12.4}, {"order": "spins opposed in all of the Co–Co pairs at 4.47 Å, all at 5.17 Å and none at 5.19 Å", "energy_meV_per_magnetic_atom": -7.8}, {"order": "spins opposed in all of the Co–Co pairs at 4.47 Å, none at 5.17 Å and all at 5.19 Å", "energy_meV_per_magnetic_atom": -7.7}, {"order": "parallel spins", "energy_meV_per_magnetic_atom": 0}]}, "ground_state": {"method": "r²SCAN+U", "program": "dft", "energy_above_hull_meV_per_atom": 15}, "notes_on_the_results": {"notes": ["By their coarse meshes of k-points, the list's energies can be several meV off.", "The crystal's relaxation began in space group C2 with 11 atoms in the primitive cell, and didn't keep that symmetry.", "Another structure of this formula, one from the Materials Project in space group P2_1, lies 9 meV per atom below the crystal.", "Spins are opposed in all of the Co–Co pairs at 4.47 Å and in none at 5.17 Å. The spins form alternating (100) layers, 4.4 Å apart.", "This is the lowest state found from nine collinear starts. The list's distances and energies, per Co, are from rougher runs with fewer k-points, on the structure relaxed from parallel spins. With the full k-points, and relaxed only where that promised a gain, this state lies 15.3 meV per Co below parallel spins. Relaxing this order promised next to no gain, so its structure is the one to which the parallel start relaxed. The list leaves out further states, from −7.7 up.", "The electrons with a U may settle in several states, and this is the lowest that a search found in this cell."]}}